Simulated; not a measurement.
{"formula": "NbW2MoS8", "space_group": "Pmm2", "property": "orbital make-up of the electronic states", "method": {"name": "r²SCAN+rVV10, with Löwdin's projections of the states", "program": "our DFT code", "known_error": "In our tests on 61 crystals, our DFT code and VASP agreed within 0.05 eV on a centre and 1 point on a share nine times in ten, but another choice of orbitals often changes a share by 10 to 60% of itself, and typically moves a centre by 0.1 eV, or by 0.3 for an early metal's d and 0.7 for a metal's p."}, "notes": ["Our DFT code projects the states on free atoms' orbitals, made orthogonal by Löwdin's method, and our own script averages over energy, so counts and shares are approximate.", "A shell's centre is the mean energy of the middle 80% of its filled states, over all its element's atoms, and its marks are the means around their 10% and 90% points. Its count includes its share of the bonds, so a formally empty shell has one too.", "Energies are from the Fermi level, and states are counted down to −17 eV. A shell may have gaps between its marks, so its centre is a mean and needn't be a level. Weight in a distant band can pull a mark far out, and the centre too.", "Densities of states are of both spins, and are converged to about 5%, except beside narrow peaks and in dips. Those at the Fermi level are averaged over about 0.1 eV, so beside a steep edge they take in its tail.", "The rest of the states lies in shells that aren't named, such as most elements' outer s, or in no orbital, as between the atoms. Most metals' empty p shells aren't projected on, so their neighbours' counts and shares take in part of that weight.", "These states are calculated without spin–orbit coupling, which would split W 5d."], "values": {"filled_shells": {"Nb 4d": {"electrons_per_atom": 4.1, "centre_eV": null, "lower_mark_eV": null, "upper_mark_eV": -0.3}, "W 5d": {"electrons_per_atom": 4.9, "centre_eV": null, "lower_mark_eV": null, "upper_mark_eV": -0.6}, "Mo 4d": {"electrons_per_atom": 5.1, "centre_eV": -3.38, "lower_mark_eV": null, "upper_mark_eV": -0.9}, "S 3p": {"electrons_per_atom": 4.3, "centre_eV": -3.5, "lower_mark_eV": -5.9, "upper_mark_eV": -1.4}}, "states_at_the_fermi_level_per_eV_per_atom": 0.21, "mean_states_per_eV_per_atom_in_ranges_from_the_fermi_level": {"−1.5 to 0 eV": 0.5, "−0.3 to 0 eV": 0.32, "0 to 0.3 eV": 0.17, "0 to 1.5 eV": 0.065}, "shares_at_the_fermi_level_percent": {"Nb 4d": 34, "W 5d": 32, "S 3p": 26, "Mo 4d": 4, "the rest": 5}, "states_at_the_fermi_level_per_eV_per_atom_of_its_element": {"Nb 4d": 0.86, "W 5d": 0.4, "Mo 4d": 0.096, "S 3p": 0.082}}, "structure": {"cell": {"a": 3.216, "b": 12.308, "c": 5.577}, "sites": [["Nb", "1a", 0, 0, 0], ["W", "1c", 0.5, 0, 0.4903], ["W", "1d", 0.5, 0.5, 0.1624], ["Mo", "1b", 0, 0.5, 0.6599], ["S", "2g", 0, 0.1253, 0.6564], ["S", "2g", 0, 0.3749, 0.9952], ["S", "2h", 0.5, 0.1286, 0.1663], ["S", "2h", 0.5, 0.3746, 0.4935]], "relaxed_in": "r²SCAN+rVV10", "starting_structure": "a calculated one, made by putting other elements into a structure from the Materials Project or the Crystallography Open Database and relaxing it with the learned potential PET-OMat"}, "ground_state": {"method": "r²SCAN+rVV10", "program": "our DFT code", "energy_above_hull_meV_per_atom": 10, "magnetic_order": "none"}, "notes_on_the_results": {"notes": ["Part of Nb 4d lies far down, among the s bands, which pull its lower mark down to −9.5 eV, and can pull its centre too, which comes out at −3.09 eV, so neither is given as a value.", "Part of W 5d lies far down, among the s bands, which pull its lower mark down to −9.0 eV, and can pull its centre too, which comes out at −3.45 eV, so neither is given as a value.", "Part of Mo 4d lies far down, among the s bands, which pull its lower mark down to −8.6 eV, so that isn't given as a value.", "Within 1.5 eV of the Fermi level the density of states, per eV and atom and averaged over about 0.1 eV, is highest (0.84) at −1.25 eV. Unaveraged, it is under 0.002, as in a gap or a very light band, from about +0.92 to +1.22 eV.", "The remaining notes are on the crystal's structure and ground state.", "The ground state's Fermi level lies about 0.9 eV below a gap of about 0.3 eV, with 1 hole between them for every 12 atoms."]}, "run_times": {"this_property": ["Our DFT code, r²SCAN+rVV10 single point with density of states (12 atoms, 231 k-points, 1,440-point k-mesh for the density of states): 64 s on 16 vCPUs (AMD EPYC)."]}}